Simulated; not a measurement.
{"series": "A surface atom desorbs with its end groups (the atom's end groups: Cl₂; the atom's bonds to the solid: 2; the earlier steps: 1 × HCl; what leaves with it: Cl₂)", "what_changes": "the surface and its site", "about": "These values are gathered from the members' own records, and the series may have further members that aren't given here. A pair of members is compared in the methods that have both. The methods disagree on it if two put it in opposite orders, each by more than any stated margin, and it's otherwise too close to tell if one is within that margin. Signs are counted likewise. A percentage is null where the mean size is within the margin. Agreement between methods doesn't show that they're right.", "quantities": [{"quantity": "the barrier from the lowest earlier minimum on the surface to the saddle, in eV", "methods_and_checks": [{"for": ["Ge(100)-(2×1), with one H on each dimer atom; site 1; (*Ge)₂GeCl₂", "Ge(110), with one H on each top Ge atom; site 1; (*Ge)(*GeH)GeCl₂", "Si(110), with one H on each top Si atom; site 1; (*Si)(*SiH)SiCl₂", "Si₀.₅Ge₀.₅(100)-(2×1), with one Cl on each dimer atom; site 3; (*Ge)₂GeCl₂"], "about": "Plane-wave PAW DFT on slabs in VASP 6.6.1, with no zero-point terms. A learned potential proposed the structures, r²SCAN+rVV10 converged them, and any other method is a single point on those. Against seven measured activation energies of eliminations from silanes, halodisilanes and germanes in the gas, r²SCAN+rVV10 with zero-point terms was off by 0.18 eV on average (8%), and missed our mark on the changes between like reactions (0.28 eV off, or about 100% of their mean size). On those molecules ωB97M-V (7%) and CCSD(T) (5%) met our marks. Taking SiF₂, SiCl₂, GeCl₂ or GeBr₂ out of a whole dimer on a perfect (100) terrace needed about twice the energy that their measured desorption temperatures imply (2.1 eV or 93% more, for an assumed prefactor of 10¹⁴ per second), which missed our mark, so a real face probably loses them by another route. These checks, and any counts of repeated searches, are from calculations in our DFT code, another code. The quickest 26 of 28 steps that were searched afresh in both codes had the same sort of outcome, though in one a search found only a part of the path. Their r²SCAN+rVV10 barriers and other energies differed by a mean 0.018 eV (under 2%), and by at most 0.05 eV but for two reaction energies (0.13 and 0.28 eV), whose searches probably found different products. The other 2 weren't compared. RPBE has no dispersion term, so can put a state that dispersion binds, as it does a large adsorbed molecule, far too high. The methods' agreement is therefore also counted without it. A value “on a cluster” is a hybrid's on the slab, corrected to the named method on a cluster that is cut from it, and so isn't independent of that hybrid's."}, {"for": ["Si₀.₅Ge₀.₅(100)-(2×1), with one Cl on each dimer atom; site 2; (*Si)₂GeCl₂", "Si₀.₅Ge₀.₅(100)-(2×1), with one Cl on each dimer atom; site 4; (*Ge)₂SiCl₂", "Si₀.₅Ge₀.₅(100)-(2×1), with one Cl on each dimer atom; site 5; (*Ge)(*Si)GeCl₂", "Si₀.₅Ge₀.₅(100)-(2×1), with one Cl on each dimer atom; site 6; (*Si)₂SiCl₂"], "about": "Plane-wave PAW DFT on slabs in VASP 6.6.1, with no zero-point terms. A learned potential proposed the structures, r²SCAN+rVV10 converged them, and any other method is a single point on those. Against seven measured activation energies of eliminations from silanes, halodisilanes and germanes in the gas, r²SCAN+rVV10 with zero-point terms was off by 0.18 eV on average (8%), and missed our mark on the changes between like reactions (0.28 eV off, or about 100% of their mean size). On those molecules ωB97M-V (7%) and CCSD(T) (5%) met our marks. Taking SiF₂, SiCl₂, GeCl₂ or GeBr₂ out of a whole dimer on a perfect (100) terrace needed about twice the energy that their measured desorption temperatures imply (2.1 eV or 93% more, for an assumed prefactor of 10¹⁴ per second), which missed our mark, so a real face probably loses them by another route. These checks, and any counts of repeated searches, are from calculations in our DFT code, another code. The quickest 26 of 28 steps that were searched afresh in both codes had the same sort of outcome, though in one a search found only a part of the path. Their r²SCAN+rVV10 barriers and other energies differed by a mean 0.018 eV (under 2%), and by at most 0.05 eV but for two reaction energies (0.13 and 0.28 eV), whose searches probably found different products. The other 2 weren't compared. RPBE has no dispersion term, so can put a state that dispersion binds, as it does a large adsorbed molecule, far too high. The methods' agreement is therefore also counted without it."}], "members": [{"member": "Ge(100)-(2×1), with one H on each dimer atom; site 1; (*Ge)₂GeCl₂", "note": "Its own record lists a doubt. Its saddle is very loose, or another motion's.", "r²SCAN+rVV10": 2.11, "HSE06-D3(BJ)": 2.16, "rev-vdW-DF2": 1.46, "RPBE": 0.95, "ωB97M-V on a cluster": 2.27}, {"member": "Ge(110), with one H on each top Ge atom; site 1; (*Ge)(*GeH)GeCl₂", "note": "Earlier steps pressed their atoms into a tight place, and the value includes the relief of any strain there.", "r²SCAN+rVV10": 1.15, "HSE06-D3(BJ)": 1.23, "rev-vdW-DF2": 0.7, "RPBE": 0.51, "ωB97M-V on a cluster": 1.28}, {"member": "Si(110), with one H on each top Si atom; site 1; (*Si)(*SiH)SiCl₂", "note": "Earlier steps pressed their atoms into a tight place, and the value includes the relief of any strain there.", "r²SCAN+rVV10": 1.63, "HSE06-D3(BJ)": 1.84, "rev-vdW-DF2": 1.38, "RPBE": 0.91, "ωB97M-V on a cluster": 1.98}, {"member": "Si₀.₅Ge₀.₅(100)-(2×1), with one Cl on each dimer atom; site 2; (*Si)₂GeCl₂", "note": "Its own record lists a doubt. Its layer is crowded, and the value includes that strain or its relief.", "r²SCAN+rVV10": 1.62, "HSE06-D3(BJ)": 1.77, "rev-vdW-DF2": 1.22, "RPBE": 1.25}, {"member": "Si₀.₅Ge₀.₅(100)-(2×1), with one Cl on each dimer atom; site 3; (*Ge)₂GeCl₂", "note": "Its own record lists a doubt. Its layer is crowded, and the value includes that strain or its relief.", "r²SCAN+rVV10": 1.54, "HSE06-D3(BJ)": 1.68, "rev-vdW-DF2": 0.96, "RPBE": 0.95, "ωB97M-V on a cluster": 1.77}, {"member": "Si₀.₅Ge₀.₅(100)-(2×1), with one Cl on each dimer atom; site 4; (*Ge)₂SiCl₂", "note": "Its own record lists a doubt. Its saddle is very loose, or another motion's. Its layer is crowded, and the value includes that strain or its relief.", "r²SCAN+rVV10": 1.79, "HSE06-D3(BJ)": 1.95, "rev-vdW-DF2": 1.25, "RPBE": 1.14}, {"member": "Si₀.₅Ge₀.₅(100)-(2×1), with one Cl on each dimer atom; site 5; (*Ge)(*Si)GeCl₂", "note": "Its own record lists a doubt. Its layer is crowded, and the value includes that strain or its relief.", "r²SCAN+rVV10": 1.53, "HSE06-D3(BJ)": 1.65, "rev-vdW-DF2": 1.09, "RPBE": 1.13}, {"member": "Si₀.₅Ge₀.₅(100)-(2×1), with one Cl on each dimer atom; site 6; (*Si)₂SiCl₂", "note": "Its own record lists a doubt. Its layer is crowded, and the value includes that strain or its relief.", "r²SCAN+rVV10": 2.3, "HSE06-D3(BJ)": 2.41, "rev-vdW-DF2": 1.87, "RPBE": 1.71}], "agreement": {"margin": 0.03, "all methods but RPBE and ωB97M-V on a cluster": {"on_each_member's_sign": {"agree": 8, "disagree": 0}, "on_each_pair's_order": {"agree": 24, "disagree": 1, "too_close_to_tell": 3}}, "all methods": {"on_each_member's_sign": {"agree": 8, "disagree": 0}, "on_each_pair's_order": {"agree": 17, "disagree": 8, "too_close_to_tell": 3}}, "HSE06-D3(BJ) against r²SCAN+rVV10": {"on_each_member's_sign": {"agree": 8, "disagree": 0}, "on_each_pair's_order": {"agree": 26, "disagree": 0, "too_close_to_tell": 2}, "mean_difference": 0.128, "mean_absolute_difference_as_percent_of_the_mean_size": 7.5, "mean_absolute_difference_in_changes_between_members_as_percent_of_their_mean_size": 14.2}, "rev-vdW-DF2 against r²SCAN+rVV10": {"on_each_member's_sign": {"agree": 8, "disagree": 0}, "on_each_pair's_order": {"agree": 24, "disagree": 1, "too_close_to_tell": 3}, "mean_difference": -0.467, "mean_absolute_difference_as_percent_of_the_mean_size": 27.4, "mean_absolute_difference_in_changes_between_members_as_percent_of_their_mean_size": 34.5}, "RPBE against r²SCAN+rVV10": {"on_each_member's_sign": {"agree": 8, "disagree": 0}, "on_each_pair's_order": {"agree": 18, "disagree": 6, "too_close_to_tell": 4}, "mean_difference": -0.64, "mean_absolute_difference_as_percent_of_the_mean_size": 37.5, "mean_absolute_difference_in_changes_between_members_as_percent_of_their_mean_size": 62.9}, "ωB97M-V on a cluster against r²SCAN+rVV10": {"on_each_member's_sign": {"agree": 4, "disagree": 0}, "on_each_pair's_order": {"agree": 6, "disagree": 0}, "mean_difference": 0.218, "mean_absolute_difference_as_percent_of_the_mean_size": 13.5, "mean_absolute_difference_in_changes_between_members_as_percent_of_their_mean_size": 24.6}}}, {"quantity": "the largest rise on the whole way from the reactants to the products, any desorption included, in eV", "methods_and_checks": [{"for": ["Ge(100)-(2×1), with one H on each dimer atom; site 1; (*Ge)₂GeCl₂", "Ge(110), with one H on each top Ge atom; site 1; (*Ge)(*GeH)GeCl₂", "Si(110), with one H on each top Si atom; site 1; (*Si)(*SiH)SiCl₂", "Si₀.₅Ge₀.₅(100)-(2×1), with one Cl on each dimer atom; site 3; (*Ge)₂GeCl₂"], "about": "Plane-wave PAW DFT on slabs in VASP 6.6.1, with no zero-point terms. A learned potential proposed the structures, r²SCAN+rVV10 converged them, and any other method is a single point on those. Against seven measured activation energies of eliminations from silanes, halodisilanes and germanes in the gas, r²SCAN+rVV10 with zero-point terms was off by 0.18 eV on average (8%), and missed our mark on the changes between like reactions (0.28 eV off, or about 100% of their mean size). On those molecules ωB97M-V (7%) and CCSD(T) (5%) met our marks. Taking SiF₂, SiCl₂, GeCl₂ or GeBr₂ out of a whole dimer on a perfect (100) terrace needed about twice the energy that their measured desorption temperatures imply (2.1 eV or 93% more, for an assumed prefactor of 10¹⁴ per second), which missed our mark, so a real face probably loses them by another route. These checks, and any counts of repeated searches, are from calculations in our DFT code, another code. The quickest 26 of 28 steps that were searched afresh in both codes had the same sort of outcome, though in one a search found only a part of the path. Their r²SCAN+rVV10 barriers and other energies differed by a mean 0.018 eV (under 2%), and by at most 0.05 eV but for two reaction energies (0.13 and 0.28 eV), whose searches probably found different products. The other 2 weren't compared. RPBE has no dispersion term, so can put a state that dispersion binds, as it does a large adsorbed molecule, far too high. The methods' agreement is therefore also counted without it. A value “on a cluster” is a hybrid's on the slab, corrected to the named method on a cluster that is cut from it, and so isn't independent of that hybrid's."}, {"for": ["Si₀.₅Ge₀.₅(100)-(2×1), with one Cl on each dimer atom; site 2; (*Si)₂GeCl₂", "Si₀.₅Ge₀.₅(100)-(2×1), with one Cl on each dimer atom; site 4; (*Ge)₂SiCl₂", "Si₀.₅Ge₀.₅(100)-(2×1), with one Cl on each dimer atom; site 5; (*Ge)(*Si)GeCl₂", "Si₀.₅Ge₀.₅(100)-(2×1), with one Cl on each dimer atom; site 6; (*Si)₂SiCl₂"], "about": "Plane-wave PAW DFT on slabs in VASP 6.6.1, with no zero-point terms. A learned potential proposed the structures, r²SCAN+rVV10 converged them, and any other method is a single point on those. Against seven measured activation energies of eliminations from silanes, halodisilanes and germanes in the gas, r²SCAN+rVV10 with zero-point terms was off by 0.18 eV on average (8%), and missed our mark on the changes between like reactions (0.28 eV off, or about 100% of their mean size). On those molecules ωB97M-V (7%) and CCSD(T) (5%) met our marks. Taking SiF₂, SiCl₂, GeCl₂ or GeBr₂ out of a whole dimer on a perfect (100) terrace needed about twice the energy that their measured desorption temperatures imply (2.1 eV or 93% more, for an assumed prefactor of 10¹⁴ per second), which missed our mark, so a real face probably loses them by another route. These checks, and any counts of repeated searches, are from calculations in our DFT code, another code. The quickest 26 of 28 steps that were searched afresh in both codes had the same sort of outcome, though in one a search found only a part of the path. Their r²SCAN+rVV10 barriers and other energies differed by a mean 0.018 eV (under 2%), and by at most 0.05 eV but for two reaction energies (0.13 and 0.28 eV), whose searches probably found different products. The other 2 weren't compared. RPBE has no dispersion term, so can put a state that dispersion binds, as it does a large adsorbed molecule, far too high. The methods' agreement is therefore also counted without it."}], "members": [{"member": "Ge(100)-(2×1), with one H on each dimer atom; site 1; (*Ge)₂GeCl₂", "note": "Its own record lists a doubt.", "r²SCAN+rVV10": 2.62, "HSE06-D3(BJ)": 2.89, "rev-vdW-DF2": 1.96, "RPBE": 1.11, "ωB97M-V on a cluster": 2.89}, {"member": "Ge(110), with one H on each top Ge atom; site 1; (*Ge)(*GeH)GeCl₂", "note": "Earlier steps pressed their atoms into a tight place, and the value includes the relief of any strain there.", "r²SCAN+rVV10": 1.15, "HSE06-D3(BJ)": 1.23, "rev-vdW-DF2": 0.7, "RPBE": 0.51, "ωB97M-V on a cluster": 1.28}, {"member": "Si(110), with one H on each top Si atom; site 1; (*Si)(*SiH)SiCl₂", "note": "Earlier steps pressed their atoms into a tight place, and the value includes the relief of any strain there.", "r²SCAN+rVV10": 1.63, "HSE06-D3(BJ)": 1.84, "rev-vdW-DF2": 1.38, "RPBE": 0.91, "ωB97M-V on a cluster": 1.98}, {"member": "Si₀.₅Ge₀.₅(100)-(2×1), with one Cl on each dimer atom; site 2; (*Si)₂GeCl₂", "note": "Its own record lists a doubt. Its layer is crowded, and the value includes that strain or its relief.", "r²SCAN+rVV10": 2.13, "HSE06-D3(BJ)": 2.41, "rev-vdW-DF2": 1.56, "RPBE": 1.25}, {"member": "Si₀.₅Ge₀.₅(100)-(2×1), with one Cl on each dimer atom; site 3; (*Ge)₂GeCl₂", "note": "Its own record lists a doubt. Its layer is crowded, and the value includes that strain or its relief.", "r²SCAN+rVV10": 1.83, "HSE06-D3(BJ)": 2.13, "rev-vdW-DF2": 1.24, "RPBE": 0.95, "ωB97M-V on a cluster": 2.1}, {"member": "Si₀.₅Ge₀.₅(100)-(2×1), with one Cl on each dimer atom; site 4; (*Ge)₂SiCl₂", "note": "Its own record lists a doubt. Its layer is crowded, and the value includes that strain or its relief.", "r²SCAN+rVV10": 2.52, "HSE06-D3(BJ)": 2.82, "rev-vdW-DF2": 1.92, "RPBE": 1.14}, {"member": "Si₀.₅Ge₀.₅(100)-(2×1), with one Cl on each dimer atom; site 5; (*Ge)(*Si)GeCl₂", "note": "Its own record lists a doubt. Its layer is crowded, and the value includes that strain or its relief.", "r²SCAN+rVV10": 1.92, "HSE06-D3(BJ)": 2.21, "rev-vdW-DF2": 1.31, "RPBE": 1.13}, {"member": "Si₀.₅Ge₀.₅(100)-(2×1), with one Cl on each dimer atom; site 6; (*Si)₂SiCl₂", "note": "Its own record lists a doubt. Its layer is crowded, and the value includes that strain or its relief.", "r²SCAN+rVV10": 2.98, "HSE06-D3(BJ)": 3.24, "rev-vdW-DF2": 2.44, "RPBE": 1.71}], "agreement": {"margin": 0.03, "all methods but RPBE and ωB97M-V on a cluster": {"on_each_member's_sign": {"agree": 8, "disagree": 0}, "on_each_pair's_order": {"agree": 26, "disagree": 2}}, "all methods": {"on_each_member's_sign": {"agree": 8, "disagree": 0}, "on_each_pair's_order": {"agree": 21, "disagree": 4, "too_close_to_tell": 3}}, "HSE06-D3(BJ) against r²SCAN+rVV10": {"on_each_member's_sign": {"agree": 8, "disagree": 0}, "on_each_pair's_order": {"agree": 28, "disagree": 0}, "mean_difference": 0.249, "mean_absolute_difference_as_percent_of_the_mean_size": 11.9, "mean_absolute_difference_in_changes_between_members_as_percent_of_their_mean_size": 10.4}, "rev-vdW-DF2 against r²SCAN+rVV10": {"on_each_member's_sign": {"agree": 8, "disagree": 0}, "on_each_pair's_order": {"agree": 26, "disagree": 2}, "mean_difference": -0.534, "mean_absolute_difference_as_percent_of_the_mean_size": 25.4, "mean_absolute_difference_in_changes_between_members_as_percent_of_their_mean_size": 19.3}, "RPBE against r²SCAN+rVV10": {"on_each_member's_sign": {"agree": 8, "disagree": 0}, "on_each_pair's_order": {"agree": 23, "disagree": 2, "too_close_to_tell": 3}, "mean_difference": -1.01, "mean_absolute_difference_as_percent_of_the_mean_size": 48.1, "mean_absolute_difference_in_changes_between_members_as_percent_of_their_mean_size": 54.0}, "ωB97M-V on a cluster against r²SCAN+rVV10": {"on_each_member's_sign": {"agree": 4, "disagree": 0}, "on_each_pair's_order": {"agree": 6, "disagree": 0}, "mean_difference": 0.255, "mean_absolute_difference_as_percent_of_the_mean_size": 14.1, "mean_absolute_difference_in_changes_between_members_as_percent_of_their_mean_size": 14.3}}}, {"quantity": "the reaction energy, in eV", "methods_and_checks": [{"for": ["Ge(100)-(2×1), with one H on each dimer atom; site 1; (*Ge)₂GeCl₂", "Ge(110), with one H on each top Ge atom; site 1; (*Ge)(*GeH)GeCl₂", "Si(110), with one H on each top Si atom; site 1; (*Si)(*SiH)SiCl₂", "Si₀.₅Ge₀.₅(100)-(2×1), with one Cl on each dimer atom; site 3; (*Ge)₂GeCl₂"], "about": "Plane-wave PAW DFT on slabs in VASP 6.6.1, with no zero-point terms. A learned potential proposed the structures, r²SCAN+rVV10 converged them, and any other method is a single point on those. Against seven measured activation energies of eliminations from silanes, halodisilanes and germanes in the gas, r²SCAN+rVV10 with zero-point terms was off by 0.18 eV on average (8%), and missed our mark on the changes between like reactions (0.28 eV off, or about 100% of their mean size). On those molecules ωB97M-V (7%) and CCSD(T) (5%) met our marks. Taking SiF₂, SiCl₂, GeCl₂ or GeBr₂ out of a whole dimer on a perfect (100) terrace needed about twice the energy that their measured desorption temperatures imply (2.1 eV or 93% more, for an assumed prefactor of 10¹⁴ per second), which missed our mark, so a real face probably loses them by another route. These checks, and any counts of repeated searches, are from calculations in our DFT code, another code. The quickest 26 of 28 steps that were searched afresh in both codes had the same sort of outcome, though in one a search found only a part of the path. Their r²SCAN+rVV10 barriers and other energies differed by a mean 0.018 eV (under 2%), and by at most 0.05 eV but for two reaction energies (0.13 and 0.28 eV), whose searches probably found different products. The other 2 weren't compared. RPBE has no dispersion term, so can put a state that dispersion binds, as it does a large adsorbed molecule, far too high. The methods' agreement is therefore also counted without it. A value “on a cluster” is a hybrid's on the slab, corrected to the named method on a cluster that is cut from it, and so isn't independent of that hybrid's."}, {"for": ["Si₀.₅Ge₀.₅(100)-(2×1), with one Cl on each dimer atom; site 2; (*Si)₂GeCl₂", "Si₀.₅Ge₀.₅(100)-(2×1), with one Cl on each dimer atom; site 4; (*Ge)₂SiCl₂", "Si₀.₅Ge₀.₅(100)-(2×1), with one Cl on each dimer atom; site 5; (*Ge)(*Si)GeCl₂", "Si₀.₅Ge₀.₅(100)-(2×1), with one Cl on each dimer atom; site 6; (*Si)₂SiCl₂"], "about": "Plane-wave PAW DFT on slabs in VASP 6.6.1, with no zero-point terms. A learned potential proposed the structures, r²SCAN+rVV10 converged them, and any other method is a single point on those. Against seven measured activation energies of eliminations from silanes, halodisilanes and germanes in the gas, r²SCAN+rVV10 with zero-point terms was off by 0.18 eV on average (8%), and missed our mark on the changes between like reactions (0.28 eV off, or about 100% of their mean size). On those molecules ωB97M-V (7%) and CCSD(T) (5%) met our marks. Taking SiF₂, SiCl₂, GeCl₂ or GeBr₂ out of a whole dimer on a perfect (100) terrace needed about twice the energy that their measured desorption temperatures imply (2.1 eV or 93% more, for an assumed prefactor of 10¹⁴ per second), which missed our mark, so a real face probably loses them by another route. These checks, and any counts of repeated searches, are from calculations in our DFT code, another code. The quickest 26 of 28 steps that were searched afresh in both codes had the same sort of outcome, though in one a search found only a part of the path. Their r²SCAN+rVV10 barriers and other energies differed by a mean 0.018 eV (under 2%), and by at most 0.05 eV but for two reaction energies (0.13 and 0.28 eV), whose searches probably found different products. The other 2 weren't compared. RPBE has no dispersion term, so can put a state that dispersion binds, as it does a large adsorbed molecule, far too high. The methods' agreement is therefore also counted without it."}], "members": [{"member": "Ge(100)-(2×1), with one H on each dimer atom; site 1; (*Ge)₂GeCl₂", "note": "Its own record lists a doubt.", "r²SCAN+rVV10": 2.62, "HSE06-D3(BJ)": 2.89, "rev-vdW-DF2": 1.96, "RPBE": 0.84, "ωB97M-V on a cluster": 2.89}, {"member": "Ge(110), with one H on each top Ge atom; site 1; (*Ge)(*GeH)GeCl₂", "note": "Earlier steps pressed their atoms into a tight place, and the value includes the relief of any strain there.", "r²SCAN+rVV10": 0.87, "HSE06-D3(BJ)": 1.14, "rev-vdW-DF2": 0.41, "RPBE": -0.77, "ωB97M-V on a cluster": 0.91}, {"member": "Si(110), with one H on each top Si atom; site 1; (*Si)(*SiH)SiCl₂", "note": "Earlier steps pressed their atoms into a tight place, and the value includes the relief of any strain there.", "r²SCAN+rVV10": 1.46, "HSE06-D3(BJ)": 1.77, "rev-vdW-DF2": 1.18, "RPBE": 0.02, "ωB97M-V on a cluster": 1.38}, {"member": "Si₀.₅Ge₀.₅(100)-(2×1), with one Cl on each dimer atom; site 2; (*Si)₂GeCl₂", "note": "Its own record lists a doubt. Its layer is crowded, and the value includes that strain or its relief.", "r²SCAN+rVV10": 2.13, "HSE06-D3(BJ)": 2.41, "rev-vdW-DF2": 1.56, "RPBE": 0.25}, {"member": "Si₀.₅Ge₀.₅(100)-(2×1), with one Cl on each dimer atom; site 3; (*Ge)₂GeCl₂", "note": "Its own record lists a doubt. Its layer is crowded, and the value includes that strain or its relief.", "r²SCAN+rVV10": 1.83, "HSE06-D3(BJ)": 2.13, "rev-vdW-DF2": 1.24, "RPBE": -0.11, "ωB97M-V on a cluster": 2.1}, {"member": "Si₀.₅Ge₀.₅(100)-(2×1), with one Cl on each dimer atom; site 4; (*Ge)₂SiCl₂", "note": "Its own record lists a doubt. Its layer is crowded, and the value includes that strain or its relief.", "r²SCAN+rVV10": 2.52, "HSE06-D3(BJ)": 2.82, "rev-vdW-DF2": 1.92, "RPBE": 0.68}, {"member": "Si₀.₅Ge₀.₅(100)-(2×1), with one Cl on each dimer atom; site 5; (*Ge)(*Si)GeCl₂", "note": "Its own record lists a doubt. Its layer is crowded, and the value includes that strain or its relief.", "r²SCAN+rVV10": 1.92, "HSE06-D3(BJ)": 2.21, "rev-vdW-DF2": 1.31, "RPBE": -0.02}, {"member": "Si₀.₅Ge₀.₅(100)-(2×1), with one Cl on each dimer atom; site 6; (*Si)₂SiCl₂", "note": "Its own record lists a doubt. Its layer is crowded, and the value includes that strain or its relief.", "r²SCAN+rVV10": 2.98, "HSE06-D3(BJ)": 3.24, "rev-vdW-DF2": 2.44, "RPBE": 1.2}], "agreement": {"margin": 0.03, "all methods but RPBE and ωB97M-V on a cluster": {"on_each_member's_sign": {"agree": 8, "disagree": 0}, "on_each_pair's_order": {"agree": 28, "disagree": 0}}, "all methods": {"on_each_member's_sign": {"agree": 4, "disagree": 2, "too_close_to_tell": 2}, "on_each_pair's_order": {"agree": 26, "disagree": 2}}, "HSE06-D3(BJ) against r²SCAN+rVV10": {"on_each_member's_sign": {"agree": 8, "disagree": 0}, "on_each_pair's_order": {"agree": 28, "disagree": 0}, "mean_difference": 0.285, "mean_absolute_difference_as_percent_of_the_mean_size": 14.0, "mean_absolute_difference_in_changes_between_members_as_percent_of_their_mean_size": 2.6}, "rev-vdW-DF2 against r²SCAN+rVV10": {"on_each_member's_sign": {"agree": 8, "disagree": 0}, "on_each_pair's_order": {"agree": 28, "disagree": 0}, "mean_difference": -0.539, "mean_absolute_difference_as_percent_of_the_mean_size": 26.4, "mean_absolute_difference_in_changes_between_members_as_percent_of_their_mean_size": 15.8}, "RPBE against r²SCAN+rVV10": {"on_each_member's_sign": {"agree": 4, "disagree": 2, "too_close_to_tell": 2}, "on_each_pair's_order": {"agree": 26, "disagree": 2}, "mean_difference": -1.78, "mean_absolute_difference_as_percent_of_the_mean_size": 87.2, "mean_absolute_difference_in_changes_between_members_as_percent_of_their_mean_size": 23.5}, "ωB97M-V on a cluster against r²SCAN+rVV10": {"on_each_member's_sign": {"agree": 4, "disagree": 0}, "on_each_pair's_order": {"agree": 6, "disagree": 0}, "mean_difference": 0.125, "mean_absolute_difference_as_percent_of_the_mean_size": 9.7, "mean_absolute_difference_in_changes_between_members_as_percent_of_their_mean_size": 22.8}}}]}